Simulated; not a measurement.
{"formula": "Na2CaP2O7", "space_group": "P-1", "property": "relaxed structure and formation energy", "method": {"name": "r²SCAN", "program": "dft", "known_error": "On oxides and halides in our tests, it missed measured formation enthalpies by 0.07 eV per atom and volumes by 1% on average. Its competing phases and elements may have used one too. Put on one zero, their energies agreed within 0.13 meV per atom in nine of ten, but about one magnetic run in fifty ended in another state."}, "notes": ["A learned potential took the relaxation's first steps, and DFT finished it. No distortion of lower symmetry was looked for, except any that an order of spins or orbitals brings, so the crystal may be unstable against one.", "The hull is built from a list of measured and predicted phases of these elements, in the same method. Most of those were relaxed by a learned potential and then loosely by DFT, which in a few left the potential's cell as it was.", "A label such as Na1 counts that element's sites, in the structure's order.", "The formation energy is relative to bcc Na, fcc Ca, black P (measured enthalpies usually start from red P or else from white P, which lies higher) and O₂ molecules.", "Our list of phases has no other structure of this formula, so none was compared.", "The gap in r²SCAN is typically 20 to 30% too narrow, by our tests."], "values": {"formation_energy_eV_per_atom": -2.688, "energy_above_hull_meV_per_atom": 1, "cohesive_energy_eV_per_atom": 5.26, "band_gap_eV": 5.81, "gap_is_direct": false, "least_direct_gap_eV": 5.86, "density_g_per_cm3": 2.74, "volume_Å3_per_atom": 13.13, "magnetic_order": "none", "dimensions_of_bonding": 3, "is_polar": false, "nearest_neighbours_Å": {"P–O": 1.52, "Na–O": 2.28, "Ca–O": 2.31}, "neighbours": {"Na1": "7 O at 2.33 to 2.94 Å [1 more O at 3.36 Å]", "Na2": "8 O at 2.28 to 3.09 Å [2 more O at 3.51 to 3.58 Å]", "Ca": "6 O at 2.31 to 2.43 Å [CaO₆ octahedron, angles 74 to 108°]", "P1 and P2": "4 O at 1.52 to 1.64 Å", "O1 and O5": "1 P at 1.52 Å, 3 Na (2 at 2.34 to 2.50 and 1 at 2.94 to 3.03 Å) and 1 Ca at 2.34 to 2.38 Å", "O2 and O6": "1 P at 1.52 Å, 1 Na at 2.28 to 2.33 Å and 1 Ca at 2.31 to 2.32 Å", "O3": "1 P at 1.52 Å, 1 Ca at 2.32 Å and 2 Na at 2.40 and 2.67 Å", "O4": "2 P at 1.63 and 1.64 Å (124° apart) and 2 Na at 2.94 and 3.09 Å", "O7": "1 P at 1.52 Å, 1 Ca at 2.43 Å and 3 Na (1 at 2.50, 1 at 2.59 and 1 at 2.73 Å)"}, "shortest_distances_of_other_pairs_Å": {"Na–P": 2.9, "Na–Na": 3.08, "Na–Ca": 3.24}, "lowest_mixture_of_other_formulas": [{"formula": "Na4P2O7", "space_group": "P2_12_12_1", "share_of_atoms": 0.542, "formation_energy_eV_per_atom": -2.422, "structure_is_from": "the Materials Project"}, {"formula": "Ca2P2O7", "space_group": "P4_1", "share_of_atoms": 0.458, "formation_energy_eV_per_atom": -3.003}], "energy_above_that_mixture_meV_per_atom": 1}, "measured": ["Measured at 293 K: a = 5.361 Å, b = 7.029 Å, c = 8.743 Å, α = 69.40°, β = 89.02° and γ = 88.78° (Bennazha et al., Solid State Sciences 1, 373, 1999; COD 1519021). The relaxed volume is 2.2% larger. In the measured cell, the relaxed fractional coordinates put every atom within 0.10 Å of its measured place.", "Measured: volume 12.85 Å³/atom (293 K, diffraction)."], "structure": {"cell": {"a": 5.393, "b": 7.084, "c": 8.847, "alpha": 68.86, "beta": 89.38, "gamma": 89.13}, "sites": [["Na", "2i", 0.2366, 0.3695, 0.0524], ["Na", "2i", 0.27, 0.2948, 0.4844], ["Ca", "2i", 0.2339, 0.7499, 0.2172], ["P", "2i", 0.2474, 0.6179, 0.6727], ["P", "2i", 0.2914, 0.9286, 0.8102], ["O", "2i", 0.0113, 0.4473, 0.2618], ["O", "2i", 0.1592, 0.1323, 0.7488], ["O", "2i", 0.1656, 0.7695, 0.9535], ["O", "2i", 0.2722, 0.8531, 0.6563], ["O", "2i", 0.2825, 0.6294, 0.4989], ["O", "2i", 0.4329, 0.0546, 0.1639], ["O", "2i", 0.4554, 0.5021, 0.7845]], "relaxed_in": "r²SCAN", "before_relaxation": {"source": "a measured one from the Crystallography Open Database", "space_group": "P-1", "cell": {"a": 5.361, "b": 7.029, "c": 8.743, "alpha": 69.4, "beta": 89.02, "gamma": 88.78}, "sites": [["Na", "2i", 0.2347, 0.3612, 0.0476], ["Na", "2i", 0.2641, 0.2842, 0.4814], ["Ca", "2i", 0.2331, 0.7454, 0.2219], ["P", "2i", 0.2477, 0.6176, 0.6747], ["P", "2i", 0.2949, 0.9317, 0.8095], ["O", "2i", 0.0057, 0.4489, 0.2541], ["O", "2i", 0.1615, 0.1326, 0.7489], ["O", "2i", 0.1756, 0.7758, 0.9545], ["O", "2i", 0.27, 0.8514, 0.6586], ["O", "2i", 0.2747, 0.6284, 0.5016], ["O", "2i", 0.4307, 0.049, 0.1705], ["O", "2i", 0.4579, 0.5049, 0.7819]]}}, "notes_on_the_results": {"notes": ["Through its 7 O, Na1 shares faces with 1 Na and 1 Ca, edges with 2 Na, 1 Ca and 1 P, and corners with 2 Na, 2 Ca and 5 P. Through its 8 O, Na2 shares faces with 1 Ca and 1 P, edges with 4 Na, 1 Ca and 2 P, and corners with 4 Na, 1 Ca and 3 P. Through its 6 O, Ca shares faces with 2 Na, edges with 2 Na, and corners with 3 Na and 6 P. Through its 4 O, P1 shares a face with 1 Na, edges with 2 Na, and corners with 4 Na, 3 Ca and 1 P (P–O–P 124°). Through its 4 O, P2 shares an edge with 1 Na, and corners with 4 Na, 3 Ca and 1 P (P–O–P 124°).", "The relaxed crystal is itself among the listed phases, one from the Materials Project, and the Materials Project or the COD lists a sample in its space group.", "No moments survive from a start with parallel spins.", "The band gap is indirect, from a point near k = (0.5, 0.2, 0.5) to Γ. The least direct gap lies at Γ. Here k is in the reciprocal axes of the conventional cell."]}, "run_times": {"relaxation_and_ground_state": ["The learned potential PET-MAD, first guess at the structure, which DFT may not use (24 atoms): 14 s on 4 vCPUs (AMD EPYC).", "r²SCAN single point (24 atoms, 36 k-points, spin-polarised): 9 s on 16 vCPUs (AMD EPYC).", "r²SCAN single point (24 atoms, 144 k-points): 3 s on one H100 GPU.", "r²SCAN relaxation (24 atoms, 36 k-points, 7 steps): 4 s on one H100 GPU.", "r²SCAN single point with band energies (24 atoms, 36 k-points, bands at 113 k-points): 10 s on 16 vCPUs (AMD EPYC).", "r²SCAN single point with band energies (24 atoms, 36 k-points, bands at 22 k-points): 20 s on 4 vCPUs (Intel Xeon Platinum 8488C).", "Together these used 7.3 vCPU-minutes and 7 s of an H100."]}}